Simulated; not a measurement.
{"formula": "TmBi2O4I", "space_group": "P4/mmm", "property": "effective masses", "method": {"name": "r²SCAN without spin–orbit coupling or phonons, as the bare bands' conductivity masses, averaged over each edge's carriers at 300 K", "program": "Our DFT code and BoltzTraP2 26.3.1", "known_error": "Without spin–orbit coupling, masses in compounds of Tl, Pb, Bi, Po or At can be far off, and in our tests on two lead chalcogenides were about four times the measured ones or more."}, "notes": ["A carrier's mass is the harmonic mean over directions.", "The distance to the next band is the least at one k-point, among the states within 0.1 eV of the edge.", "Spin–orbit coupling on its heavy atoms can change the masses markedly.", "Real 4f levels, which are left out, can lie within the gap, and then take the place of a band edge.", "Values are capped at 50 mₑ. A heavier mass is only rough, and the interpolation's noise can make it far too light.", "The remaining notes are on the crystal's structure and ground state.", "Tm is calculated as trivalent, with its 4f electrons held in the core, so their moment and levels are left out. Its PAW file is pslibrary's, regenerated with an added f projector that was set by agreement with VASP.", "The gap in r²SCAN is typically 20 to 30% too narrow, by our tests.", "With spin–orbit coupling a gap in r²SCAN is usually too narrow, so it needn't be nearer the real one than the gap without.", "The ground state's values with spin–orbit coupling are our DFT code's without it, plus the changes that VASP finds in r²SCAN, since our DFT code can't add it with our PAW files that hold 4f electrons in the core."], "caution": "The crystal's structure or ground state is in some doubt; see the notes after the results.", "structure": {"cell": {"a": 3.879, "c": 9.663}, "sites": [["Tm", "1a", 0, 0, 0], ["Bi", "2h", 0.5, 0.5, 0.2527], ["O", "4i", 0, 0.5, 0.1383], ["I", "1b", 0, 0, 0.5]], "relaxed_in": "r²SCAN", "starting_structure": "a measured one from the Crystallography Open Database"}, "values": {"electron_mass_mₑ": 0.24, "electron_masses_by_direction_mₑ": {"in the ab plane": 0.19, "along c": 0.45}, "electron_density_of_states_mass_mₑ": 0.25, "effective_density_of_conduction_states_at_300_K_per_cm3": 3.1e+18, "conduction_bottom_at": "Γ", "distance_to_the_next_conduction_band_eV": 1.74, "hole_mass_mₑ": 0.72, "hole_masses_by_direction_mₑ": {"in the ab plane": 0.48, "along c": "over 50"}, "hole_density_of_states_mass_mₑ": 3.3, "effective_density_of_valence_states_at_300_K_per_cm3": 1.5e+20, "valence_top_at": "X", "distance_to_the_next_valence_band_eV": 0.22}, "ground_state": {"method": "r²SCAN", "program": "our DFT code", "energy_above_hull_meV_per_atom": 0, "magnetic_order_without_4f_moments": "none"}, "notes_on_the_results": {"notes": ["Holes, whose edge lies at X: 0.48 mₑ in the ab plane and over 290 along c, with a harmonic mean of 0.72. Their density-of-states mass, with all bands and valleys, is 3.26 mₑ. At the edge's own wavevector, the next band lies 0.73 eV lower. Among the states within 0.1 eV of the edge, that vertical distance falls to about 0.22 eV.", "The remaining notes are on the crystal's structure and ground state.", "The ground state's band edges weren't searched for again with spin–orbit coupling, so its gap with that may be too wide."]}, "run_times": {"this_property": ["Our DFT code, r²SCAN single point with band energies, 3 runs (8 atoms, 72 k-points): from 7 s (bands at 1 k-point) to 20 s (bands at 186 k-points) on 4 vCPUs (AMD EPYC), summing to 36 s.", "Our DFT code, r²SCAN single point with band energies, 4 runs (8 atoms, 72 k-points): from 6 s to 12 s (both of those: bands at 320 k-points) on 16 vCPUs (AMD EPYC), summing to 34 s.", "BoltzTraP2, band interpolation and Boltzmann transport (8 atoms, 3 bands, 693 irreducible k-points): 26 s on 4 vCPUs (AMD EPYC).", "Together these used 13 vCPU-minutes."]}}